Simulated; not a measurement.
{"formula": "Ba2As", "space_group": "Cmce", "property": "electric field gradients and quadrupole couplings", "method": {"name": "r²SCAN+rVV10", "program": "dft", "known_error": "In our tests on 74 crystals, none a known magnet or with a U, 83 quadrupole couplings lay typically 10% from the measured ones, but small ones can be far off, and in four salts with nearly degenerate d orbitals Fe's Mössbauer splittings were mostly 1.6 to 3 times too large."}, "notes": ["The gradients are for atoms at rest. Vzz is the tensor's principal value of largest size. A coupling is the size of eQVzz/h, for the isotope's tabulated quadrupole moment Q (Stone, IAEA, INDC(NDS)-0833, 2021).", "The gradients are those of the magnetic state, whose order, uneven filling of the orbitals or slight distortion can give a site a gradient or an asymmetry that the structure's symmetry forbids. Where it makes a site's atoms differ, the largest is given. An NQR line leaves out the hyperfine field of that order, which would split it."], "caution": "Some of these results are doubtful; see the notes after them.", "structure": {"cell": {"a": 4.79, "b": 8.077, "c": 15.98}, "sites": [["Ba", "8f", 0, 0.1636, 0.3912], ["As", "4a", 0, 0, 0]], "relaxed_in": "r²SCAN+rVV10", "starting_structure": "a calculated one from the Alexandria database"}, "values": {"sites": {"Ba": {"Vzz_1e21_V_per_m2": 0.99, "asymmetry": 0.03, "isotope": "137Ba", "quadrupole_coupling_size_MHz": 5.63, "highest_NQR_line_MHz": 2.82}, "As": {"Vzz_1e21_V_per_m2": 2.71, "asymmetry": 0.06, "Vzz_axis": "at 68° to its shortest bond (to Ba)", "isotope": "75As", "quadrupole_coupling_size_MHz": 20.4, "highest_NQR_line_MHz": 10.2}}}, "ground_state": {"method": "r²SCAN+rVV10", "program": "dft", "energy_above_hull_meV_per_atom": null, "magnetic_order": "antiferromagnetic"}, "notes_on_the_results": {"notes": ["Among the atoms of As, Vzz lies along 2 different directions.", "By Löwdin's projections, As's p orbital along the axis of Vzz holds 1.36 electrons, and the two across it 1.35 each on average. These counts move charge from anions to cations, so they compare only between sites with like neighbours, and to about 0.03 electron. In our tests an imbalance of under 0.2 electron followed the gradient poorly.", "At Ba, a coarser mesh of k-points may change the gradient by up to a quarter, or by 0.04 × 10²¹ V/m² where it is small.", "The remaining notes are on the crystal's structure and ground state.", "Each spin is spread over several atoms or lies between them. The spin density's absolute value adds up to 0.67 μB per formula unit, and the moments within atomic spheres, without their signs, to 0.01. The state that counts as parallel spins has a net moment of 0.83 μB per formula unit. DFT often gives a metal weak moments that the real one lacks, so this one's may not be real."]}, "run_times": {"this_property": ["r²SCAN+rVV10 single point with electric field gradients, 2 runs (12 atoms, spin-polarised): 3.7 min (162 k-points) and 7.2 min (300 k-points) on 4 vCPUs (Intel Xeon).", "r²SCAN+rVV10 single point with electric field gradients, 2 runs (12 atoms, spin-polarised): 6.2 min (162 k-points) and 11 min (300 k-points) on 16 vCPUs (Intel Xeon).", "r²SCAN+rVV10 single point (12 atoms, 162 k-points, spin-polarised): 8.1 min on 4 vCPUs (Intel Xeon).", "r²SCAN+rVV10 single point (12 atoms, 162 k-points, spin-polarised): 3.8 min on 16 vCPUs (Intel Xeon).", "Together these used 6.9 vCPU-hours."]}}